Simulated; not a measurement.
{"fragment": "CH3C(CH2)(CH3)NH2", "formula": "C4H10N", "face": "Ir(111)", "about": "Part of a network of reactions for the thermal atomic layer deposition of Ir on itself. The slab was cut from the crystal at rev-vdW-DF2's lattice (a = 3.859 Å), and is 11.1 Å thick, with its lowest 67% of atoms held. In rev-vdW-DF2's tests of this slab with Cl, CO and an adatom, a finer k-mesh than the energies' moved an energy of adsorption by up to 0.02 eV (1.0%), a wider cell (where the site was the same) by 0.05 eV (2.3%), and more held layers by 0.06 eV (2.9%), where the percentages are of those energies' mean size.", "method": "Plane-wave PAW DFT. rev-vdW-DF2 made the structures and vibrations, from starts that learned potentials proposed, and r²SCAN+rVV10, optB88-vdW and RPBE are single points on those structures. optB88-vdW is close kin to rev-vdW-DF2, so their agreement shows little, and RPBE has no dispersion, so it binds large fragments too weakly. A star marks what is adsorbed. Each fragment is alone in its cell on a clean face, where a film that grows is crowded and rough. Energies are electronic, with no zero-point energy unless they say so. The slab is Ir96, with its lowest 64 atoms held, in a cell of 1.03 nm² by 30 Å, with a dipole correction. Its k-mesh is 2×2 shifted for structures and 3×3 shifted for energies, which are extrapolated from a Gaussian smearing of 0.2 eV. Each energy had a search for lower electronic states. rev-vdW-DF2's also tested for a magnet, and the other methods have spin only where it found one. Free molecules and solids were relaxed in rev-vdW-DF2 too, in cells and meshes of their own, and each method has one cutoff for them and the slab. Atoms count as bonded within 1.22 times the sum of their covalent radii plus 0.1 Å, and hollows of different stacking aren't told apart. Wavenumbers are with the slab held still, so by the reduced mass the stretch of a bond to one of its atoms is too low, by up to about half where that atom is much the lighter.", "search": "The learned potential PET-MAD relaxed 112 starts, which were made by docking it at random sites. It then tried 96 changes to the lowest. Another learned potential relaxed 144 more starts. DFT relaxed 2 of the proposed structures.", "known_errors": ["Against 9 binding energies of H, O and small molecules on Ru, Rh and Ir, derived from measurements, the mean absolute error was 0.33 eV (29% of the mean size) in rev-vdW-DF2, 0.49 (43%) in r²SCAN+rVV10, 0.33 (29%) in optB88-vdW and 0.29 (25%) in RPBE. In rev-vdW-DF2, all of them were too strong. RPBE's error is mostly that of NH₃ and two alkanes, which it binds too weakly or not at all. In rev-vdW-DF2, 7 differences between them of over 0.2 eV (0.61 on average) were 25% off, and 100% had the right sign. So rev-vdW-DF2 missed our pass mark (0.2 eV and 25%, with differences under 50% off and 85% right in sign). Trends between faces are barely tested. No measured case had a halogen, a precursor or a large ligand, or was on Mo or a compound.", "A random 75 early fragments were searched again, about three times as hard and from another seed. In rev-vdW-DF2 that found a state over 0.1 eV lower (3% of a mean formation energy) in 6 of them, by at most 0.8 eV. The larger ones among them had had about 50 to 65 starts on PET-MAD, where later ones have 112."], "first_starts_that_became_something_else_on_PET-MAD": {"cyclo[C(CH3)(NH2)CH2CH2]* + H*": 2}, "formation_energy_eV": {"reaction": "4 CH4(g) + NH3(g) → CH3C(CH2)(CH3)NH2* + 4.5 H2(g)", "rev-vdW-DF2": 1.3, "r²SCAN+rVV10": 1.37, "optB88-vdW": 1.29, "RPBE": 3.33, "range": "2.04 eV, 112% of their mean size (0.08 eV without RPBE)", "signs": "agree"}, "in_rev-vdW-DF2": {"bonded": "C to 1 Ir; N to 1 Ir", "bonds_to_the_slab_Å": {"C1–Ir(s)": [2.13], "N13–Ir(s)": [2.14]}, "own_bonds_Å": {"C1–C4": 1.54, "C4–C5": 1.54, "C4–C9": 1.52, "C4–N13": 1.51}, "bader_charge_e": 0.07, "bader_charges_e": {"C1": -0.12, "C4": 0.3, "C5": 0.01, "C9": 0.01, "N13": -0.93}, "work_function_eV": {"clean": 5.75, "with_it": 4.37}, "d_band_centre_of_the_bonded_atoms_when_clean_eV": -2.13, "largest_move_of_a_slab_atom_Å": 0.13, "wavenumbers_cm-1": "73 94 111 153 184 238 250 294 356 388 424 558 596 653 705 747 865 885 929 977 1038 1055 1085 1140 1153 1211 1297 1343 1364 1371 1392 1418 1438 1448 1554 2764 2922 2932 2959 2975 2997 3017 3023 3290 3361", "structure_Å": "C1 0.00 0.00 2.25; H2 1.00 -0.39 2.47; H3 -0.05 1.02 2.66; C4 -1.05 -0.86 2.97; C5 -0.49 -1.26 4.35; H6 0.44 -1.83 4.25; H7 -1.22 -1.87 4.92; H8 -0.28 -0.36 4.94; C9 -2.38 -0.15 3.16; H10 -3.13 -0.80 3.64; H11 -2.24 0.75 3.77; H12 -2.81 0.19 2.19; N13 -1.28 -2.15 2.22; H14 -0.49 -2.79 2.38; H15 -2.12 -2.63 2.59; Ir(s) -0.08 0.19 0.13; Ir(s) -1.45 -2.17 0.08"}, "run_times": ["a search for a fragment's poses with the learned potential PET-MAD (111 atoms): 816 s on 16 vCPUs (AMD EPYC).", "relaxations with a learned potential, and not DFT (111 atoms): 22 s on one shared H100.", "rev-vdW-DF2 relaxation of a slab, 3 runs (96 to 111 atoms): 58 to 383 s each on 16 vCPUs (AMD EPYC).", "rev-vdW-DF2 single point on a slab, with a search for lower electronic states, 3 runs (96 to 111 atoms): 37 to 774 s each on 16 vCPUs (AMD EPYC).", "r²SCAN+rVV10 single point on a slab, with a search for lower electronic states, 2 runs (96 to 111 atoms): 276 to 355 s each on 16 vCPUs (AMD EPYC).", "optB88-vdW single point on a slab, with a search for lower electronic states, 2 runs (96 to 111 atoms): 70 to 125 s each on 16 vCPUs (AMD EPYC).", "RPBE single point on a slab, with a search for lower electronic states, 2 runs (96 to 111 atoms): 52 to 96 s each on 16 vCPUs (AMD EPYC).", "rev-vdW-DF2 force constants of an adsorbate by finite differences in the DFT code, 3 runs (111 atoms): 863 to 1,255 s each on 16 vCPUs (AMD EPYC)."]}